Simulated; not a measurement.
{"formula": "Sr6Ge2NS", "space_group": "P2_1/c", "property": "Bader charges", "method": {"name": "r²SCAN+rVV10, with Bader's analysis of the density", "program": "our DFT code", "known_error": "In our tests on over 100 crystals, our DFT code's and VASP's mean charges of an element differed by 0.01 e in the median, and by about 0.3 e at most, in perchlorates, where our DFT code's match a calculation with all the electrons."}, "notes": ["A Bader charge is not an oxidation state: in a salt it's usually smaller, and in an alloy it also counts how the atoms share the space.", "Our own script averages the atoms' charges, and gives any maximum of the density on a bond between two like atoms of a non-metal or metalloid to those atoms.", "Electrons between the atoms, as in an electride, count as an atom's unless the density has a maximum there."], "caution": "The crystal's structure or ground state is in some doubt; see the notes after the results.", "values": {"mean_charges_e": {"Sr": 1.34, "Ge": -2.21, "N": -2.05, "S": -1.59}, "mean_basin_volumes_Å3": {"Sr": 22.0, "Ge": 56.0, "N": 22.0, "S": 33.9}}, "structure": {"cell": {"a": 7.32, "b": 7.695, "c": 12.914, "beta": 124.53}, "sites": [["Sr", "4e", 0.1302, 0.2127, 0.4522], ["Sr", "4e", 0.2438, 0.6819, 0.4537], ["Sr", "4e", 0.3255, 0.0304, 0.2344], ["Ge", "4e", 0.2322, 0.0623, 0.7491], ["N", "2a", 0, 0, 0], ["S", "2d", 0.5, 0, 0.5]], "relaxed_in": "r²SCAN+rVV10", "starting_structure": "a calculated one from the Alexandria database"}, "ground_state": {"method": "r²SCAN+rVV10", "program": "our DFT code", "energy_above_hull_meV_per_atom": 53, "magnetic_order": "ferromagnetic", "kind_of_order_is_decided_in_this_method": false}, "notes_on_the_results": {"notes": ["The remaining notes are on the crystal's structure and ground state.", "The magnetic order is undecided, since the lowest states are too close to rank with confidence. DFT often gives a metal weak moments that the real one lacks, so this one's may not be real."]}, "run_times": {"this_property": ["Our DFT code, r²SCAN+rVV10 single point with Bader charges (20 atoms, 150 k-points, spin-polarised): 1.9 min on 16 vCPUs (AMD EPYC)."]}}